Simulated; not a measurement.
{"formula": "BaTeSe3", "space_group": "Pnma", "property": "infrared spectrum", "method": {"name": "r²SCAN+rVV10, from the harmonic vibrations at Γ and the Born charges, with the response to a field in r²SCAN", "program": "dft", "known_error": "In our tests of r²SCAN on 200 measured infrared and Raman lines of 41 crystals, half of the frequencies were within 1.6% and nine in ten within 7%, soft ones worst, but no intensity was compared with a measurement."}, "notes": ["By symmetry, the optical modes are 9Ag + 6B1g + 9B2g + 6B3g, seen in Raman spectra alone; 8B1u + 5B2u + 8B3u, seen in infrared spectra alone; and 6Au, seen in neither.", "Only a few kinds of bond are examined in naming a mode's motion, so it may also stretch others.", "The lines are at their harmonic, transverse frequencies. Stability away from Γ wasn't calculated. Intensities are areas, averaged over directions and for a mole of the formula as it's written. A relative one has the largest as 100, and is null where symmetry forbids the line. Brackets give the direction of the field that is absorbed. Only the main shares of the kinetic energy are given.", "The values leave out spin–orbit coupling.", "The remaining notes are on the crystal's structure and ground state.", "The gap in r²SCAN+rVV10 is typically 20 to 30% too narrow, by our tests."], "caution": "Some of these results are doubtful; see the notes after them.", "structure": {"cell": {"a": 7.561, "b": 7.218, "c": 11.449}, "sites": [["Ba", "4c", 0.2459, 0.25, 0.0868], ["Te", "4c", 0.4714, 0.25, 0.7547], ["Se", "4c", 0.1372, 0.25, 0.5533], ["Se", "8d", 0.1304, 0.5168, 0.8441]], "relaxed_in": "r²SCAN+rVV10", "starting_structure": "a calculated one from the Alexandria database"}, "values": {"infrared_active_lines": 21, "strongest_line_cm-1": 125, "its_intensity_km_per_mol": 280, "total_intensity_km_per_mol": 872, "highest_polar_longitudinal_frequency_cm-1": 238, "lines": [{"frequency_cm-1": 14, "symmetry": "B2u (∥ b)", "relative_intensity": 5, "raman_active": false, "kinetic_energy": "Se 82%, Ba 17%", "motion": "turns TeSe₃ groups"}, {"frequency_cm-1": 30, "symmetry": "B3g", "relative_intensity": null, "raman_active": true, "kinetic_energy": "Se 69%, Ba 27%", "motion": "turns TeSe₃ groups"}, {"frequency_cm-1": 37, "symmetry": "Au", "relative_intensity": null, "raman_active": false, "kinetic_energy": "Se 59%, Ba 41%"}, {"frequency_cm-1": 40, "symmetry": "Au", "relative_intensity": null, "raman_active": false, "kinetic_energy": "Se 76%, Ba 23%", "motion": "turns TeSe₃ groups"}, {"frequency_cm-1": 40, "symmetry": "B1g", "relative_intensity": null, "raman_active": true, "kinetic_energy": "Ba 34%, Se 33%, Te 33%", "motion": "shifts TeSe₃ groups"}, {"frequency_cm-1": 46, "symmetry": "Ag", "relative_intensity": null, "raman_active": true, "kinetic_energy": "Ba 50%, Se 35%, Te 15%"}, {"frequency_cm-1": 49, "symmetry": "B3g", "relative_intensity": null, "raman_active": true, "kinetic_energy": "Ba 49%, Se 40%"}, {"frequency_cm-1": 50, "symmetry": "Ag", "relative_intensity": null, "raman_active": true, "kinetic_energy": "Se 51%, Ba 27%, Te 22%"}, {"frequency_cm-1": 55, "symmetry": "B1u (∥ c)", "relative_intensity": 6, "raman_active": false, "kinetic_energy": "Ba 77%, Se 22%"}, {"frequency_cm-1": 59, "symmetry": "B2g", "relative_intensity": null, "raman_active": true, "kinetic_energy": "Ba 69%, Te 17%"}, {"frequency_cm-1": 59, "symmetry": "B1g", "relative_intensity": null, "raman_active": true, "kinetic_energy": "Ba 50%, Se 47%"}, {"frequency_cm-1": 62, "symmetry": "Au", "relative_intensity": null, "raman_active": false, "kinetic_energy": "Se 54%, Te 41%"}, {"frequency_cm-1": 62, "symmetry": "B3g", "relative_intensity": null, "raman_active": true, "kinetic_energy": "Se 61%, Te 28%", "motion": "shifts TeSe₃ groups"}, {"frequency_cm-1": 62, "symmetry": "Ag", "relative_intensity": null, "raman_active": true, "kinetic_energy": "Se 41%, Te 36%, Ba 23%"}, {"frequency_cm-1": 65, "symmetry": "Ag", "relative_intensity": null, "raman_active": true, "kinetic_energy": "Ba 49%, Te 32%, Se 19%"}, {"frequency_cm-1": 67, "symmetry": "B2g", "relative_intensity": null, "raman_active": true, "kinetic_energy": "Se 42%, Te 33%, Ba 25%", "motion": "shifts TeSe₃ groups"}, {"frequency_cm-1": 68, "symmetry": "B3u (∥ a)", "relative_intensity": 0, "raman_active": false, "kinetic_energy": "Ba 58%, Te 25%, Se 16%"}, {"frequency_cm-1": 68, "symmetry": "B2u (∥ b)", "relative_intensity": 19, "raman_active": false, "kinetic_energy": "Ba 49%, Se 37%"}, {"frequency_cm-1": 70, "symmetry": "B1g", "relative_intensity": null, "raman_active": true, "kinetic_energy": "Se 94%", "motion": "turns TeSe₃ groups"}, {"frequency_cm-1": 71, "symmetry": "B1u (∥ c)", "relative_intensity": 9, "raman_active": false, "kinetic_energy": "Ba 48%, Se 30%, Te 22%"}, {"frequency_cm-1": 71, "symmetry": "Au", "relative_intensity": null, "raman_active": false, "kinetic_energy": "Se 72%, Ba 28%"}, {"frequency_cm-1": 72, "symmetry": "B3u (∥ a)", "relative_intensity": 0, "raman_active": false, "kinetic_energy": "Se 74%, Ba 17%"}, {"frequency_cm-1": 72, "symmetry": "B3g", "relative_intensity": null, "raman_active": true, "kinetic_energy": "Se 89%", "motion": "turns TeSe₃ groups"}, {"frequency_cm-1": 75, "symmetry": "B2g", "relative_intensity": null, "raman_active": true, "kinetic_energy": "Ba 79%, Se 16%"}, {"frequency_cm-1": 78, "symmetry": "B3u (∥ a)", "relative_intensity": 1, "raman_active": false, "kinetic_energy": "Te 42%, Se 42%, Ba 16%"}, {"frequency_cm-1": 79, "symmetry": "B1g", "relative_intensity": null, "raman_active": true, "kinetic_energy": "Se 76%", "motion": "turns TeSe₃ groups"}, {"frequency_cm-1": 87, "symmetry": "B2u (∥ b)", "relative_intensity": 6, "raman_active": false, "kinetic_energy": "Se 85%"}, {"frequency_cm-1": 93, "symmetry": "B3u (∥ a)", "relative_intensity": 2, "raman_active": false, "kinetic_energy": "Ba 61%, Se 31%"}, {"frequency_cm-1": 95, "symmetry": "B2g", "relative_intensity": null, "raman_active": true, "kinetic_energy": "Se 57%, Te 30%", "motion": "shifts TeSe₃ groups"}, {"frequency_cm-1": 96, "symmetry": "Au", "relative_intensity": null, "raman_active": false, "kinetic_energy": "Se 77%, Te 20%", "motion": "bends TeSe₃ groups"}, {"frequency_cm-1": 97, "symmetry": "B1u (∥ c)", "relative_intensity": 1, "raman_active": false, "kinetic_energy": "Se 65%, Te 34%", "motion": "shifts TeSe₃ groups"}, {"frequency_cm-1": 97, "symmetry": "Ag", "relative_intensity": null, "raman_active": true, "kinetic_energy": "Se 72%, Ba 27%"}, {"frequency_cm-1": 98, "symmetry": "B2u (∥ b)", "relative_intensity": 8, "raman_active": false, "kinetic_energy": "Se 97%"}, {"frequency_cm-1": 102, "symmetry": "B1u (∥ c)", "relative_intensity": 11, "raman_active": false, "kinetic_energy": "Se 78%, Ba 15%", "motion": "bends TeSe₃ groups"}, {"frequency_cm-1": 106, "symmetry": "B2g", "relative_intensity": null, "raman_active": true, "kinetic_energy": "Se 99%", "motion": "turns TeSe₃ groups"}, {"frequency_cm-1": 107, "symmetry": "B3g", "relative_intensity": null, "raman_active": true, "kinetic_energy": "Se 81%", "motion": "bends TeSe₃ groups"}, {"frequency_cm-1": 108, "symmetry": "B1g", "relative_intensity": null, "raman_active": true, "kinetic_energy": "Se 97%", "motion": "bends TeSe₃ groups"}, {"frequency_cm-1": 109, "symmetry": "B1u (∥ c)", "relative_intensity": 18, "raman_active": false, "kinetic_energy": "Se 69%, Ba 31%"}, {"frequency_cm-1": 115, "symmetry": "Ag", "relative_intensity": null, "raman_active": true, "kinetic_energy": "Se 74%, Ba 20%", "motion": "bends TeSe₃ groups"}, {"frequency_cm-1": 115, "symmetry": "B2g", "relative_intensity": null, "raman_active": true, "kinetic_energy": "Se 85%", "motion": "bends TeSe₃ groups"}, {"frequency_cm-1": 115, "symmetry": "B3u (∥ a)", "relative_intensity": 1, "raman_active": false, "kinetic_energy": "Se 83%, Te 16%", "motion": "bends TeSe₃ groups"}, {"frequency_cm-1": 118, "symmetry": "Ag", "relative_intensity": null, "raman_active": true, "kinetic_energy": "Se 67%, Te 30%", "motion": "bends TeSe₃ groups"}, {"frequency_cm-1": 125, "symmetry": "B3u (∥ a)", "relative_intensity": 100, "raman_active": false, "kinetic_energy": "Se 61%, Te 21%, Ba 18%", "motion": "bends TeSe₃ groups"}, {"frequency_cm-1": 139, "symmetry": "B1u (∥ c)", "relative_intensity": 0, "raman_active": false, "kinetic_energy": "Se 73%, Te 26%", "motion": "bends TeSe₃ groups"}, {"frequency_cm-1": 141, "symmetry": "B2g", "relative_intensity": null, "raman_active": true, "kinetic_energy": "Se 73%, Te 19%", "motion": "bends TeSe₃ groups"}, {"frequency_cm-1": 202, "symmetry": "Au", "relative_intensity": null, "raman_active": false, "kinetic_energy": "Se 63%, Te 37%", "motion": "stretches Te–Se antisymmetrically"}, {"frequency_cm-1": 208, "symmetry": "B3g", "relative_intensity": null, "raman_active": true, "kinetic_energy": "Se 59%, Te 41%", "motion": "stretches Te–Se antisymmetrically"}, {"frequency_cm-1": 211, "symmetry": "Ag", "relative_intensity": null, "raman_active": true, "kinetic_energy": "Se 59%, Te 40%", "motion": "stretches Te–Se antisymmetrically"}, {"frequency_cm-1": 212, "symmetry": "B3u (∥ a)", "relative_intensity": 0, "raman_active": false, "kinetic_energy": "Se 67%, Te 33%", "motion": "stretches Te–Se antisymmetrically"}, {"frequency_cm-1": 216, "symmetry": "B3u (∥ a)", "relative_intensity": 24, "raman_active": false, "kinetic_energy": "Se 79%, Te 21%", "motion": "stretches Te–Se symmetrically"}, {"frequency_cm-1": 217, "symmetry": "Ag", "relative_intensity": null, "raman_active": true, "kinetic_energy": "Se 83%, Te 17%", "motion": "stretches Te–Se symmetrically"}, {"frequency_cm-1": 223, "symmetry": "B1g", "relative_intensity": null, "raman_active": true, "kinetic_energy": "Se 52%, Te 47%", "motion": "stretches Te–Se antisymmetrically"}, {"frequency_cm-1": 224, "symmetry": "B2u (∥ b)", "relative_intensity": 51, "raman_active": false, "kinetic_energy": "Se 51%, Te 49%", "motion": "stretches Te–Se antisymmetrically"}, {"frequency_cm-1": 224, "symmetry": "B1u (∥ c)", "relative_intensity": 48, "raman_active": false, "kinetic_energy": "Se 53%, Te 46%", "motion": "stretches Te–Se antisymmetrically"}, {"frequency_cm-1": 232, "symmetry": "B2g", "relative_intensity": null, "raman_active": true, "kinetic_energy": "Se 58%, Te 42%", "motion": "stretches Te–Se"}, {"frequency_cm-1": 233, "symmetry": "B1u (∥ c)", "relative_intensity": 0, "raman_active": false, "kinetic_energy": "Se 63%, Te 37%", "motion": "stretches Te–Se symmetrically"}, {"frequency_cm-1": 236, "symmetry": "B2g", "relative_intensity": null, "raman_active": true, "kinetic_energy": "Se 57%, Te 42%", "motion": "stretches Te–Se"}]}, "ground_state": {"method": "r²SCAN+rVV10", "program": "dft", "energy_above_hull_meV_per_atom": 0, "magnetic_order": "none"}, "notes_on_the_results": {"notes": ["The Born charges, as means over directions and each element's atoms, are 2.93 for Ba, 2.87 for Te and −1.94 for Se. A line's dipole needn't follow from the mean Born charges, since their principal values run from 2.26 to 3.91 for Te and from −2.79 to −0.73 for Se.", "The polar mode at 14 cm⁻¹ is so soft that a small error in the forces would move it far.", "The lowest vibration at Γ, at 14 cm⁻¹, is too near zero to tell whether the crystal would distort."]}, "run_times": {"this_property": ["r²SCAN+rVV10 finite-difference Γ-point phonons with their ground state (20 atoms, 24 k-points): 2.1 min on 16 vCPUs (AMD EPYC).", "r²SCAN DFPT permittivity and Born charges with their ground state (20 atoms, 24 k-points, 120-point k-mesh for the density and further k-points of its own for the field's response): 3.7 min on 16 vCPUs (AMD EPYC).", "Together these used 93 vCPU-minutes."]}}